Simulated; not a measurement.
{"property": "migration barrier of a dopant or an impurity", "host": "Rh", "host_structure": "fcc", "guest": "Sn", "defect": "Sn on a site of Rh, paired with a vacancy of Rh", "definition": "The highest point of the lowest path that was found on which the guest can travel without end in at least one direction, counted from the defect's lowest form (a form is a relaxed local minimum). As for diffusion in equilibrium, the path needn't pass through that form, though a guest that starts there has to get out of it first. Only paths on which the vacancy stays within 3.9 Å of the guest's site count, so the path has any way that the vacancy needs round the guest as well as their exchange. It leaves out the energy to form the vacancy.", "method": "Plane-wave PAW DFT in our DFT code, on the host's r²SCAN lattice, with the supercell fixed and all atoms free. Forms were relaxed from many starts and joined by climbing-image elastic bands, in r²SCAN at 420 eV, in 108 sites with 2×2×2 k-points. In all it took 7 relaxations and 9 bands in r²SCAN. r²SCAN's barrier is from single points on the deciding structures, at 520 eV with 4×4×4 k-points. It has no spin polarisation. There is no zero-point, thermal, spin–orbit or added dispersion term.", "known_errors": "r²SCAN missed 10 measured activation energies of solutes in Cu and Al by 0.23 eV on average (at worst 0.56 too low). No other host was checked. The search can miss a lower form or path. A second one, with other random starts and twice the effort, moved 3 of 97 barriers by over 0.1 eV. VASP, on the same structures, came within 0.02 eV of 18 r²SCAN barriers of closed-shell defects in hosts with a gap, on average, and 0.11 at worst.", "migration_barrier_eV": {"r2SCAN": 2.04}, "r2SCAN_barrier_is_for_travel": "in all three dimensions", "highest_hop_in_which_the_guest_moves": {"top_over_the_lowest_form_eV": {"r2SCAN": 0.89}, "top_over_its_own_lower_end_in_r2SCAN_as_relaxed_eV": 0.87}, "diffusion_by_thermal_vacancies": {"about": "The activation energy is the formation energy, less the binding (positive if they attract), plus the migration barrier, all in r²SCAN.", "r2SCAN_vacancy_formation_eV": 1.81, "r2SCAN_binding_of_the_lowest_pair_eV": 0.3, "r2SCAN_activation_energy_eV": 3.55}, "directions": {"about": "These are r²SCAN's as relaxed, and those by extent count from form A. Directions and planes are in the conventional cell, and stand for their equivalents, which together may span more dimensions than one path does. All but the lowest had a lighter search, and so are upper bounds.", "r2SCAN_barriers_by_extent_of_travel_eV": {"in all three dimensions": 1.95}}, "path": {"about": "Structures and energies here are r²SCAN's as relaxed, before the final single points, and energies count from form A. A letter stands for all of a form's copies by symmetry, and a hop may be taken either way. Up to five of the lowest forms are listed, with those on the path. Other atoms than those named may lie well off their sites.", "forms": {"A": {"r2SCAN_energy_eV": 0.0, "is": "Sn on a site of Rh, with a site of Rh empty 2.7 Å from its own. Nearest to the guest are 11 Rh at 2.67 to 2.85 Å."}, "B": {"r2SCAN_energy_eV": 0.37, "is": "Sn on a site of Rh, with a site of Rh empty 3.8 Å from its own. Nearest to the guest are 12 Rh at 2.73 to 2.74 Å."}}, "hops": [{"hop": 1, "between": ["A", "B"], "largest_moves": "Rh by 2.6 Å", "r2SCAN_energies_along_it_eV": [0.0, 0.4, 1.47, 1.95, 1.51, 0.74, 0.37], "is_the_highest": true}, {"hop": 2, "between": ["A", "A"], "largest_moves": "Sn by 2.4 Å", "r2SCAN_energies_along_it_eV": [0.0, 0.22, 0.7, 0.87, 0.69, 0.22, 0.0]}], "a_sequence_of_hops_that_repeats": [1, 1, 2], "at_the_highest_saddle": "Nearest to the guest are 12 Rh at 2.68 to 2.92 Å."}, "r2SCAN_as_relaxed_by_sites_in_the_supercell_eV": {"108": 1.95}, "structures": {"about": "The cells are the host's r²SCAN ones. The atoms are those within 4.5 Å of the guest, in Å from it, as r²SCAN relaxed them. The saddle needn't lie beside the lowest form.", "space_group": "Fm-3m (225)", "conventional_cell_ang": [[3.8, 0.0, 0.0], [0.0, 3.8, 0.0], [0.0, 0.0, 3.8]], "supercell_ang": [[0.0, 0.0, 11.4], [11.4, 0.0, 0.0], [0.0, 11.4, 0.0]], "lowest_form": ["Sn 0.00 0.00 0.00", "Rh 1.83 -0.10 1.94", "Rh 1.83 -0.10 -1.95", "Rh -0.10 1.83 -1.95", "Rh -0.10 1.83 1.95", "Rh 1.82 -2.03 0.00", "Rh -2.03 1.82 0.00", "Rh -0.11 -2.03 -1.92", "Rh -0.11 -2.03 1.92", "Rh -2.03 -0.11 1.92", "Rh -2.03 -0.11 -1.92", "Rh -2.02 -2.02 0.00", "Rh -0.08 3.65 0.00", "Rh 3.65 -0.08 0.00", "Rh -0.11 -0.11 3.79", "Rh -0.11 -0.11 -3.79", "Rh -0.11 -3.91 0.00", "Rh -3.91 -0.11 0.00", "Rh 3.67 1.79 -1.88", "Rh 1.79 3.67 -1.88", "Rh 3.67 1.79 1.88", "Rh 1.80 3.67 1.88"], "highest_saddle": ["Sn 0.00 0.00 0.00", "Rh 1.85 -0.08 1.94", "Rh 1.85 -0.08 -1.94", "Rh -1.93 1.89 0.00", "Rh 1.85 -2.01 0.00", "Rh -0.10 1.82 2.06", "Rh -0.10 1.82 -2.06", "Rh -2.00 -0.09 -1.92", "Rh -2.00 -0.09 1.92", "Rh -0.09 -2.02 -1.92", "Rh -0.09 -2.02 1.92", "Rh -2.00 -2.01 0.00", "Rh 0.96 2.76 0.00", "Rh 3.68 -0.07 0.00", "Rh -0.09 -0.11 -3.81", "Rh -0.09 -0.11 3.81", "Rh -3.87 -0.09 0.00", "Rh -0.08 -3.91 0.00"]}, "warnings_in_any_run_including_those_set_aside": {"cutoff_below_recommended": "The cutoff of 420 eV is below the recommended 500 eV."}, "run_times": ["a stretch of the search, which is many r²SCAN relaxations and elastic bands, in our DFT code, 2 runs (107 atoms): 1,601 to 6,127 s each on 16 vCPUs (AMD EPYC).", "r²SCAN single point, at the higher cutoff and on the finer mesh, in our DFT code, 4 runs (107 atoms): 327 to 395 s each on 16 vCPUs (AMD EPYC).", "r²SCAN relaxation and single point of a cell without the pair, in our DFT code, 3 runs (107 to 108 atoms): 444 to 477 s each on 16 vCPUs (AMD EPYC)."]}